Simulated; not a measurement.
{"formula": "CaLaMg", "space_group": "P4/nmm", "property": "surface energy and work function", "of": {"face": "(1 0 1)", "termination": "half a plane of Mg, with CaLa at 1.31 Å beneath it as cut"}, "method": {"name": "r²SCAN on a slab", "program": "dft", "known_error": "In our r²SCAN tests on four faces of Fe and Ni, work functions were 0.25 to 1.0 eV too low, and Fe's mean surface energy matched measurement; other magnets' are untested."}, "notes": ["The slab was started in the crystal's magnetic order, and no other was tried at the face.", "The surface stress is rough: in our test on one face of a metal, it went from 0.8 to 1.9 N/m with the mesh and the thickness.", "The cut leaves half of one plane on each side, and a face that ends in a whole plane can have very different values.", "The cut breaks 7.4 Ca–Ca (3.93 to 3.98 Å), 7.4 Ca–Mg (3.43 Å), 7.4 La–La (3.71 to 3.98 Å) and 7.4 La–Mg (3.44 Å) bonds per nm², for the two new faces together.", "The slab is bare and stoichiometric. A learned potential (PET-OMat) chose its cut and starting positions, from which r²SCAN relaxed it. A reconstruction may have been missed, and no other thickness was tried."], "caution": "The crystal's structure or ground state is in some doubt; see the notes after the results.", "values": {"surface_energy_J_per_m2": 0.7, "work_function_eV": 3.05, "tensile_surface_stress_averaged_over_directions_N_per_m": 0.7, "outer_atoms_move_out_from_slab_middle_A": {"Mg": -0.1}}, "structure": {"origin_choice": 2, "cell": {"a": 3.976, "c": 13.065}, "sites": [["Ca", "2c", 0.25, 0.25, 0.1052], ["La", "2c", 0.25, 0.25, 0.4074], ["Mg", "2c", 0.25, 0.25, 0.7448]], "relaxed_in": "r²SCAN", "starting_structure": "a calculated one from the Alexandria database", "slab": {"atoms": 18, "thickness_A": 11.4, "surface_cell": {"a": 3.98, "b": 13.66, "gamma": 90.0}}}, "ground_state": {"method": "r²SCAN", "program": "dft", "energy_above_hull_meV_per_atom": 25, "magnetic_order": "ferromagnetic", "kind_of_order_is_decided_in_this_method": false}, "notes_on_the_results": {"notes": ["Another cut of this face gives 0.74 J/m², as the mean of its two sides.", "The remaining notes are on the crystal's structure and ground state.", "The magnetic order is undecided, since the lowest states are too close to rank with confidence. DFT often gives a metal weak moments that the real one lacks, so this one's may not be real."]}, "run_times": {"this_property": ["The learned potential PET-OMat, first guess at the structure, which DFT may not use (6 atoms): 12 s on 4 vCPUs (AMD EPYC).", "The learned potential PET-OMat, screening and relaxations of candidate slabs, 3 runs (at most 96 atoms): from 52 s (1 face) to 2.6 min (13 faces) on 16 vCPUs (AMD EPYC), summing to 4.3 min.", "r²SCAN relaxation in a fixed cell, 5 runs (spin-polarised, cell with vacuum): from 13 s (6 atoms, 100 k-points, 4 steps) to 11 min (36 atoms, 20 k-points, 5 steps) on 16 vCPUs, summing to 26 min.", "r²SCAN single point (6 atoms, 196 k-points, spin-polarised, cell with vacuum): 81 s on 4 vCPUs (Intel Xeon).", "r²SCAN single point, 8 runs (spin-polarised): from 15 s (6 atoms, 980 k-points) to 17 min (36 atoms, 42 k-points, cell with vacuum) on 16 vCPUs, summing to 35 min.", "Together these used 17 vCPU-hours.", "These runs were for 5 cuts of its faces together."]}}